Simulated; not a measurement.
{"title": "On α-AlF₃(01-12) with one added AlF₃ unit, BCl₃ hands one Cl to one Al atom that has 1 already, and leaves with one of the surface's halogen atoms", "sort": "barrier of a ligand exchange", "process": "A model of a step in thermal atomic layer etching. Materials and reagents are varied systematically, so this pair needn't be a known or workable etch.", "equation": "F* + BCl₃ → Cl* + BFCl₂", "notation": "A star marks what is bound to the surface. Each gas is the one written molecule, though some would condense or form dimers, as those of Al and Ga do strongly.", "surface": "α-AlF₃(01-12) with one added AlF₃ unit. The reacting atom is the added Al. Before any exchange it has 5 F as neighbours, of which 1 F is terminal. Only paths that hand the ligand to that atom were searched. It already carries 1 Cl in place of as many of the surface's F, in the lowest form that a search with the potential and DFT's relaxations found.", "series": [{"series": "On fluorides and fluorinated surfaces, BCl₃ hands one Cl to a metal atom that has 1 already, and leaves with one of the surface's halogen atoms", "what_changes": "the surface", "here": "α-AlF₃(01-12) with one added AlF₃ unit"}, {"series": "On surfaces of AlF₃, BCl₃ hands one Cl to a metal atom that has 1 already, and leaves with one of the surface's halogen atoms", "what_changes": "the face or the site", "here": "α-AlF₃(01-12) with one added AlF₃ unit"}, {"series": "On α-AlF₃(01-12) with one added AlF₃ unit, a reagent hands one Cl to one Al atom that has 1 already, and leaves with one of the surface's halogen atoms", "what_changes": "the reagent", "here": "BCl₃"}, {"series": "On α-AlF₃(01-12) with one added AlF₃ unit, BCl₃ hands one Cl after another to one Al atom", "what_changes": "the number that the atom has already", "here": 1}], "method": {"slab": "The slab was cut from the crystal, at r²SCAN+rVV10's lattice, as a stoichiometric and nonpolar one whose ending the learned potential PET-MAD chose. Both its sides were relaxed in r²SCAN+rVV10 before its lowest atoms were held. One formula unit was then put on top, in the lowest place that the potential found, as a model of a rough surface. For this record DFT relaxed all but the 56 held atoms of the slab's 196 (Al₄₉ClF₁₄₆), in a periodic cell of 13.87 by 13.87 Å at 88° (1.92 nm²) that is 27.5 Å high.", "dft": "Plane-wave PAW DFT, with a cutoff of 570 eV (around which the plane waves fade out), the Γ point alone, Gaussian smearing of 0.02 eV and a dipole correction. Each gas is one molecule in a box, at the same cutoff. Structures were converged on r²SCAN+rVV10's own forces, to 0.03 eV/Å unless a doubt says otherwise, by our optimiser, in which a learned potential only chooses the next point. Each energy is then a single point with a search for lower electronic states, magnetic ones included. The values in HSE06-D3(BJ), rev-vdW-DF2, RPBE and ωB97M-V are such single points on r²SCAN+rVV10's structures, and not those methods' own minima or saddles. RPBE has no dispersion term, so can put a state that dispersion binds, as it does a large adsorbed molecule, far too high.", "search": "Paths were searched with the potential PET-MAD (PET-MAD-S 1.6, learned from r²SCAN without spin), with D3(BJ) added. From 48 choices of reacting atoms it relaxed 302 poses with the bonds half made, tried to climb from 51 of them to saddles, and drove the bonds from 30 other starts, and found 44 paths, repeats included. The choices were of these sorts: B goes to a bridging F of the same Al atom; B goes to a bridging F that isn't bonded to that Al atom. 3 of the lowest paths were then tried in the DFT run that was kept. The record gives one that runs downhill from the gas if there is one, and otherwise the lowest, preferring those without side reactions. Each saddle has a negative curvature in DFT, and was followed down on both sides. A lower path, or another reaction altogether, may exist. Any barrier between the gas and the path's start wasn't searched for in DFT. Where a path's products lie above its saddle, it was ranked mostly by their energy in the potential. The potential also searched for deeper bound states, from about 30 starts in which the ligand had already passed. By the potential, none was deep enough for its rise to the products to exceed the path's largest.", "zero_point_terms": "They are harmonic, from the vibrations of 11 atoms at and around the reacting bonds, with all the others held.", "warnings": "The optimiser's points go through the program's interface for dynamics, which can warn of a trajectory's energy whenever the search jumps to an unrelated structure. A real change of electronic state at a given structure shows against its single point, and is then listed as a doubt."}, "known_errors": ["This sort missed our check against the temperatures at which chlorosilanes begin to exchange Cl for F on fluoride powders, which tests only an order. Over 14 cases, the path's highest point over the free reagent in r²SCAN+rVV10 put 16 of 22 like pairs (73%) in the measured order, where the mark was 75% and chance gives 50%. No other reagent or sort of surface was tested. Si(CH₃)₄, which doesn't react, lay above SiCl₄ on 5 of the 5 fluorides that have both values, where the mark was 5 of 6. No single step's measured barrier was found.", "A search with twice the effort and another seed led DFT to a highest saddle or a product over 0.1 eV lower in 8 of 28 repeated cases (by up to 1.19 eV), and to another sort of outcome in 3. On bare oxides alone, it found a lower one in 4 of 7. A finer k-mesh changed 14 cases' energies by 0.003 eV on average (0.4% of their mean size), and by at most 0.01.", "Molecules and crystals passed our check of the changes between like cases, against measured or tabulated enthalpies, which include the vibrations that these energies lack. r²SCAN+rVV10's mean errors, with their shares of the enthalpies' mean size, were 0.17 eV (5%) for 19 sublimations of halides, 0.10 eV (9%) for 13 gaseous dimers and adducts, 0.31 eV (33%) for 9 gas reactions that each exchange two to four F for Cl (half of it from InF₃ alone) and 0.33 eV (35%) for 4 reactions that form gaseous acetylacetonates. In the first two groups its values mostly lie above the enthalpies. On r²SCAN+rVV10's structures the four shares were 4, 8, 50 and 52% in HSE06-D3(BJ); 11, 10, 39 and 46% in rev-vdW-DF2; 43, 42, 41 and 53% in RPBE; 4, 5, 35 and 24% in ωB97M-V.", "Energies are electronic ones, extrapolated to no smearing, with no zero-point, thermal or entropy terms and no spin–orbit coupling. They hold for this slab and coverage, and the slab's size wasn't varied for this case."], "doubts": ["Some of these results are doubtful; see the notes after them."], "reacting_bonds": {"site_and_mechanism": "B goes to a bridging F of the same Al atom", "bonds_to_form": ["Cl199–Al193", "B197–F183"], "bonds_to_break": ["B197–Cl199"], "bonds_free_to_break_or_stay": ["F183–Al193"]}, "outcome": "Three saddles were found on the path.", "values": [{"quantity": "barrier", "definition": "The energy of saddle 3 less that of the adsorbed complex. It's the path's largest rise from a minimum to a later saddle. The path itself starts 0.54 eV above the latter, and no barrier between those two was calculated.", "eV": {"r²SCAN+rVV10": 1.38, "HSE06-D3(BJ)": 1.45, "rev-vdW-DF2": 1.26, "RPBE": 1.22, "ωB97M-V": 1.33}, "agreement": "The slab's 4 methods with dispersion span 0.19 eV, or 14% of r²SCAN+rVV10's value.", "zero_point_term_to_add_eV": {"r²SCAN+rVV10": -0.01}}, {"quantity": "saddle's energy from the gas", "definition": "The energy of saddle 3 less that of the reactants apart. It's negative where the saddle lies below the gas's level.", "eV": {"r²SCAN+rVV10": 0.28, "HSE06-D3(BJ)": 0.42, "rev-vdW-DF2": 0.42, "RPBE": 1.38, "ωB97M-V": 0.22}, "agreement": "The slab's 4 methods with dispersion agree on the sign, and span 0.20 eV, or 71% of r²SCAN+rVV10's value. RPBE, without dispersion, has the same sign as r²SCAN+rVV10.", "zero_point_term_to_add_eV": {"r²SCAN+rVV10": 0.02}}, {"quantity": "reverse barrier", "definition": "The energy of saddle 3 less that of the path's end. It's the largest such rise on the way back from the path's end.", "eV": {"r²SCAN+rVV10": 1.0, "HSE06-D3(BJ)": 1.09, "rev-vdW-DF2": 0.96, "RPBE": 1.07, "ωB97M-V": 0.97}, "agreement": "The slab's 4 methods with dispersion span 0.13 eV, or 13% of r²SCAN+rVV10's value.", "zero_point_term_to_add_eV": {"r²SCAN+rVV10": -0.01}}, {"quantity": "largest rise", "definition": "Each method's own largest rise from one state to a later one, between the reactants and the products, among the states that it calculated. In r²SCAN+rVV10 it's from the adsorbed complex to saddle 3.", "eV": {"r²SCAN+rVV10": 1.38, "HSE06-D3(BJ)": 1.45, "rev-vdW-DF2": 1.26, "RPBE": 1.38, "ωB97M-V": 1.33}, "agreement": "The slab's 4 methods with dispersion span 0.19 eV, or 14% of r²SCAN+rVV10's value.", "zero_point_term_to_add_eV": {"r²SCAN+rVV10": -0.01}}, {"quantity": "adsorption energy", "definition": "The energy of the adsorbed complex less that of the reactants apart. It's negative where the gas binds. That state is a chemically bound adduct, with B197–F179 formed. Only places near the reacting sites were searched.", "eV": {"r²SCAN+rVV10": -1.11, "HSE06-D3(BJ)": -1.03, "rev-vdW-DF2": -0.84, "RPBE": 0.15, "ωB97M-V": -1.11}, "agreement": "The slab's 4 methods with dispersion agree on the sign, and span 0.27 eV, or 24% of r²SCAN+rVV10's value. RPBE, without dispersion, has the opposite sign to r²SCAN+rVV10.", "zero_point_term_to_add_eV": {"r²SCAN+rVV10": 0.03}}, {"quantity": "reaction energy", "definition": "The energy of the products apart less that of the reactants apart. It's negative where the step releases energy. The surface after was relaxed from this path's end, and may not be in its lowest form.", "eV": {"r²SCAN+rVV10": -0.04, "HSE06-D3(BJ)": -0.1, "rev-vdW-DF2": -0.05, "RPBE": 0.04, "ωB97M-V": -0.1}, "agreement": "The slab's 4 methods with dispersion agree on the sign, and span 0.06 eV. RPBE, without dispersion, has the opposite sign to r²SCAN+rVV10.", "zero_point_term_to_add_eV": {"r²SCAN+rVV10": 0.0}}, {"quantity": "reaction energy before anything leaves", "definition": "The energy of the path's end less that of the reactants apart.", "eV": {"r²SCAN+rVV10": -0.72, "HSE06-D3(BJ)": -0.67, "rev-vdW-DF2": -0.54, "RPBE": 0.3, "ωB97M-V": -0.74}, "agreement": "The slab's 4 methods with dispersion agree on the sign, and span 0.20 eV, or 28% of r²SCAN+rVV10's value. RPBE, without dispersion, has the opposite sign to r²SCAN+rVV10.", "zero_point_term_to_add_eV": {"r²SCAN+rVV10": 0.03}}, {"quantity": "desorption energy of what leaves", "definition": "The energy of the products apart less that of the path's end. It includes the surface's relaxation afterwards, and no barrier to it was searched for.", "eV": {"r²SCAN+rVV10": 0.68, "HSE06-D3(BJ)": 0.57, "rev-vdW-DF2": 0.49, "RPBE": -0.26, "ωB97M-V": 0.65}, "agreement": "The slab's 4 methods with dispersion agree on the sign, and span 0.19 eV, or 28% of r²SCAN+rVV10's value. RPBE, without dispersion, has the opposite sign to r²SCAN+rVV10.", "zero_point_term_to_add_eV": {"r²SCAN+rVV10": -0.03}}, {"quantity": "reaction energy once the surface has settled", "definition": "The same equation's energy, with the surface after in the lowest form that a separate search found for the ligand on that atom. It was relaxed by DFT, at a cutoff of 570 eV throughout, and no path to it was calculated. This record's doubts don't cover that form. In that form the metal atom has moved by 3.6 Å, and the value includes that.", "eV": {"r²SCAN+rVV10": -0.14, "rev-vdW-DF2": -0.15, "RPBE": -0.01, "HSE06-D3(BJ)": -0.17, "ωB97M-V": -0.2}, "agreement": "The slab's 4 methods with dispersion agree on the sign, and span 0.06 eV, or 43% of r²SCAN+rVV10's value."}], "rate_constants": {"about": "log₁₀ of rates in s⁻¹ over one saddle at one site, by harmonic transition-state theory. Each takes its method's energies, and r²SCAN+rVV10's quantum vibrations of the atoms that the zero-point terms cover, with those under 50 cm⁻¹ raised to that. The spread is that of the methods with dispersion. It isn't the whole error, since tunnelling, other paths, anharmonic motion and the other atoms' entropy are left out. None is given where a barrier is too low for the theory, or from a molecule that the method binds by under 3kT. They haven't been checked against measurements, and aren't rates of growth or etching.", "tables": [{"of": "From the gas over saddle 3. It's for a free site and an ideal gas at 1 Torr, and holds while adsorbed molecules mostly desorb again. None is given where they would mostly fill the site.", "rates": [{"celsius": 150, "log10_per_second": {"r²SCAN+rVV10": null, "HSE06-D3(BJ)": -4.4, "rev-vdW-DF2": -4.4, "RPBE": -15.8, "ωB97M-V": null}}, {"celsius": 250, "log10_per_second": {"r²SCAN+rVV10": -1.9, "HSE06-D3(BJ)": -3.3, "rev-vdW-DF2": -3.3, "RPBE": -12.5, "ωB97M-V": -1.4}, "spread_in_decades": 1.9}, {"celsius": 350, "log10_per_second": {"r²SCAN+rVV10": -1.3, "HSE06-D3(BJ)": -2.5, "rev-vdW-DF2": -2.4, "RPBE": -10.2, "ωB97M-V": -0.8}, "spread_in_decades": 1.7}]}, {"of": "From the adsorbed complex over saddle 3. The molecule can desorb instead, so this doesn't rank gases by how readily they react.", "rates": [{"celsius": 150, "log10_per_second": {"r²SCAN+rVV10": -2.8, "HSE06-D3(BJ)": -3.6, "rev-vdW-DF2": -1.2, "RPBE": null, "ωB97M-V": -2.1}, "spread_in_decades": 2.4}, {"celsius": 250, "log10_per_second": {"r²SCAN+rVV10": 0.4, "HSE06-D3(BJ)": -0.2, "rev-vdW-DF2": 1.7, "RPBE": null, "ωB97M-V": 1.0}, "spread_in_decades": 1.9}, {"celsius": 350, "log10_per_second": {"r²SCAN+rVV10": 2.6, "HSE06-D3(BJ)": 2.0, "rev-vdW-DF2": 3.6, "RPBE": null, "ωB97M-V": 3.1}, "spread_in_decades": 1.6}]}, {"of": "Backwards from the path's end over saddle 3. The molecule can desorb instead, so this doesn't rank gases by how readily they react.", "rates": [{"celsius": 150, "log10_per_second": {"r²SCAN+rVV10": 0.7, "HSE06-D3(BJ)": -0.3, "rev-vdW-DF2": 1.2, "RPBE": null, "ωB97M-V": 1.1}, "spread_in_decades": 1.5}, {"celsius": 250, "log10_per_second": {"r²SCAN+rVV10": 3.0, "HSE06-D3(BJ)": 2.1, "rev-vdW-DF2": 3.4, "RPBE": null, "ωB97M-V": 3.3}, "spread_in_decades": 1.3}, {"celsius": 350, "log10_per_second": {"r²SCAN+rVV10": 4.5, "HSE06-D3(BJ)": 3.8, "rev-vdW-DF2": 4.9, "RPBE": null, "ωB97M-V": 4.8}, "spread_in_decades": 1.1}]}]}, "notes": ["Where two minima follow each other on the path, the saddle between them wasn't located. They can differ in conformation or in bonding."], "states": {"about": "All of these are r²SCAN+rVV10's, unless a key names another method. An atom's number is its place in the cell, and a bonded neighbour is any atom within about 1.3 times the sum of the covalent radii, which at a saddle can be a mere contact. Energies count from the surface before the step, with any arriving gas far away. An imaginary wavenumber is from DFT's curvature along a direction that the optimiser's model gave, so its size is a lower limit. Stiff vibrations are the harmonic ones above 1300 cm⁻¹, of the atoms around the reacting bonds alone. A slab's gap and edges are those of the whole thin slab at its k-points, surface states and underside included, so they aren't the material's own. Where a molecule has no bound empty level, its LUMO is a state of its box. The dipole is the whole cell's, and is positive where its positive end is on top. A bond is called parted once it's over a fifth longer than at first, so its atoms can still be bonded neighbours.", "in_order": [{"state": "the surface before the step", "is": "a minimum", "lengths_Å": {"F183–Al193": 1.86}, "bonded_neighbours_Å": {"F183": "Al45 1.80, Al193 1.86", "Al193": "F181 1.83, F194 1.85, F195 1.85, F183 1.86, Cl196 2.06"}, "bader_charges_e": {"F183": -0.89, "Al193": 2.6}, "gap_eV": {"r²SCAN+rVV10": 5.61, "HSE06-D3(BJ)": 6.56}, "band_edges_from_the_vacuum_eV": {"r²SCAN+rVV10": {"highest_filled": -8.82, "lowest_empty": -3.21}, "HSE06-D3(BJ)": {"highest_filled": -9.51, "lowest_empty": -2.95}}, "dipole_e_Å": 0.24}, {"state": "the arriving gas", "is": "a molecule of BCl₃", "lengths_Å": {"B197–Cl199": 1.74}, "bonded_neighbours_Å": {"B197": "Cl198 1.74, Cl199 1.74, Cl200 1.74", "Cl199": "B197 1.74"}, "bader_charges_e": {"B197": 2.12, "Cl199": -0.71}, "homo_lumo_gap_eV": {"r²SCAN+rVV10": 5.6, "HSE06-D3(BJ)": 6.52}}, {"state": "the adsorbed complex", "is": "a minimum off the path, the lowest that was found with the gas whole, which may lie at another site", "energy_eV": -1.11, "lengths_Å": {"B197–Cl199": 1.77, "B197–F179": 1.52, "Cl198–Al17": 2.38}, "bonded_neighbours_Å": {"Al17": "F106 1.77, F105 1.78, F152 1.80, F107 1.81, F138 1.82, Cl198 2.38", "F179": "B197 1.52, Al30 1.80", "B197": "F179 1.52, Cl199 1.77, Cl200 1.79, Cl198 1.95", "Cl198": "B197 1.95, Al17 2.38", "Cl199": "B197 1.77"}, "bader_charges_e": {"Al17": 2.64, "F179": -0.88, "B197": 2.17, "Cl198": -0.71, "Cl199": -0.7, "sum over the atoms from the gas": 0.05}, "gap_eV": {"r²SCAN+rVV10": 5.29, "HSE06-D3(BJ)": 6.2}, "dipole_e_Å": 0.28, "other_bonds_since_the_reactants": "Al17–Cl198 and F179–B197 formed"}, {"state": "the path's start", "is": "a minimum", "energy_eV": -0.57, "lengths_Å": {"Cl199–Al193": 5.27, "B197–F183": 3.41, "B197–Cl199": 1.78, "F183–Al193": 1.87}, "other_bonds_since_the_reactants": "Al16–Cl199 formed"}, {"state": "saddle 1", "is": "a saddle", "energy_eV": -0.39, "lengths_Å": {"Cl199–Al193": 3.93, "B197–F183": 3.41, "B197–Cl199": 1.73, "F183–Al193": 1.87}, "angles_deg": {"B197–Cl199–Al193": 97, "F183–Al193–Cl199": 56, "Cl199–B197–F183": 71, "Al193–F183–B197": 113}, "imaginary_wavenumber_per_cm": 25, "bonded_neighbours_Å": {"F183": "Al45 1.81, Al193 1.87", "Al193": "F181 1.83, F195 1.85, F194 1.85, F183 1.87, Cl196 2.07", "B197": "Cl198 1.73, Cl199 1.73, Cl200 1.76", "Cl199": "B197 1.73"}, "bader_charges_e": {"F183": -0.9, "Al193": 2.6, "B197": 2.12, "Cl199": -0.69}, "gap_eV": {"r²SCAN+rVV10": 5.39, "HSE06-D3(BJ)": 6.32}, "dipole_e_Å": 0.42}, {"state": "intermediate 1", "is": "a minimum", "energy_eV": -1.03, "lengths_Å": {"Cl199–Al193": 4.31, "B197–F183": 4.63, "B197–Cl199": 1.77, "F183–Al193": 1.86}, "other_bonds_since_the_reactants": "Al16–Cl200 and F178–B197 formed"}, {"state": "intermediate 2", "is": "a minimum", "energy_eV": -0.57, "lengths_Å": {"Cl199–Al193": 4.88, "B197–F183": 3.41, "B197–Cl199": 1.72, "F183–Al193": 1.87}, "other_bonds_since_the_reactants": "Al16–Cl200 formed"}, {"state": "saddle 2", "is": "a saddle", "energy_eV": 0.12, "lengths_Å": {"Cl199–Al193": 3.75, "B197–F183": 2.03, "B197–Cl199": 1.74, "F183–Al193": 3.37}, "angles_deg": {"B197–Cl199–Al193": 97, "F183–Al193–Cl199": 48, "Cl199–B197–F183": 102, "Al193–F183–B197": 103}, "imaginary_wavenumber_per_cm": 138, "bonded_neighbours_Å": {"F183": "Al45 1.73", "Al193": "F181 1.74, F194 1.76, F195 1.78, Cl196 2.05", "B197": "Cl199 1.74, Cl198 1.74, Cl200 1.84", "Cl199": "B197 1.74"}, "bader_charges_e": {"F183": -0.86, "Al193": 2.59, "B197": 2.13, "Cl199": -0.7}, "gap_eV": {"r²SCAN+rVV10": 5.56, "HSE06-D3(BJ)": 6.49}, "dipole_e_Å": 0.6, "other_bonds_since_the_reactants": "Al16–Cl200 formed"}, {"state": "intermediate 3", "is": "a minimum", "energy_eV": -0.3, "lengths_Å": {"Cl199–Al193": 2.58, "B197–F183": 1.47, "B197–Cl199": 1.88, "F183–Al193": 3.87}, "other_bonds_since_the_reactants": "Al16–Cl200 formed"}, {"state": "saddle 3", "is": "a saddle", "energy_eV": 0.28, "lengths_Å": {"Cl199–Al193": 2.16, "B197–F183": 1.35, "B197–Cl199": 2.85, "F183–Al193": 4.54}, "angles_deg": {"B197–Cl199–Al193": 150, "F183–Al193–Cl199": 27, "Cl199–B197–F183": 74, "Al193–F183–B197": 95}, "imaginary_wavenumber_per_cm": 73, "bonded_neighbours_Å": {"F183": "B197 1.35, Al45 2.32", "Al193": "F181 1.79, F195 1.96, F194 1.96, Cl196 2.09, Cl199 2.16", "B197": "F183 1.35, Cl198 1.70, Cl200 1.77", "Cl199": "Al193 2.16"}, "bader_charges_e": {"F183": -0.88, "Al193": 2.57, "B197": 2.26, "Cl199": -0.8}, "gap_eV": {"r²SCAN+rVV10": 4.34, "HSE06-D3(BJ)": 5.27}, "dipole_e_Å": 0.32, "other_bonds_since_the_reactants": "Al16–Cl200 formed, and Al45–F183 parted"}, {"state": "the path's end", "is": "a minimum", "energy_eV": -0.72, "lengths_Å": {"Cl199–Al193": 2.36, "B197–F183": 1.31, "B197–Cl199": 3.69, "F183–Al193": 5.42}, "stiff_vibrations_per_cm": [1345], "bonded_neighbours_Å": {"F183": "B197 1.31", "Al193": "F181 1.81, F194 1.85, F195 1.86, Cl196 2.07, Cl199 2.36", "B197": "F183 1.31, Cl198 1.71, Cl200 1.79", "Cl199": "Al45 2.29, Al193 2.36"}, "bader_charges_e": {"F183": -0.84, "Al193": 2.58, "B197": 2.27, "Cl199": -0.81}, "gap_eV": {"r²SCAN+rVV10": 5.68, "HSE06-D3(BJ)": 6.62}, "dipole_e_Å": 0.65, "other_bonds_since_the_reactants": "Al16–Cl200 and Al45–Cl199 formed, and Al45–F183 parted"}, {"state": "the surface after the step", "is": "a minimum", "lengths_Å": {"Cl199–Al193": 2.38}, "bonded_neighbours_Å": {"Al193": "F181 1.81, F194 1.85, F195 1.86, Cl196 2.07, Cl199 2.38", "Cl199": "Al45 2.27, Al193 2.38"}, "bader_charges_e": {"Al193": 2.58, "Cl199": -0.81}, "gap_eV": {"r²SCAN+rVV10": 5.53, "HSE06-D3(BJ)": 6.47}, "band_edges_from_the_vacuum_eV": {"r²SCAN+rVV10": {"highest_filled": -8.74, "lowest_empty": -3.21}, "HSE06-D3(BJ)": {"highest_filled": -9.43, "lowest_empty": -2.96}}, "dipole_e_Å": 0.23, "other_bonds_since_the_reactants": "Al45–Cl199 formed"}, {"state": "the leaving gas", "is": "a molecule of BCl₂F", "lengths_Å": {"B197–F183": 1.31}, "stiff_vibrations_per_cm": [1323], "bonded_neighbours_Å": {"F183": "B197 1.31", "B197": "F183 1.31, Cl198 1.74, Cl200 1.74"}, "bader_charges_e": {"F183": -0.84, "B197": 2.27}, "homo_lumo_gap_eV": {"r²SCAN+rVV10": 6.59, "HSE06-D3(BJ)": 7.53}}]}, "structures": {"about": "Positions in Å of the reacting groups and the atoms that hold them, with the vacuum along +z. The minima and saddles are r²SCAN+rVV10's. The slab is periodic in its plane, so two bonded atoms may be printed a cell apart.", "the path's start": "Al16 -2.94 3.88 14.74; Al45 0.55 3.81 14.86; F181 3.49 0.85 16.38; F183 1.02 3.39 16.56; Al193 2.29 2.09 16.99; F194 1.06 0.84 16.40; F195 3.59 3.27 16.43; Cl196 2.29 2.05 19.06; B197 -1.68 4.27 18.44; Cl198 -1.34 3.60 19.99; Cl199 -2.81 3.37 17.41; Cl200 -0.98 5.75 17.91", "saddle 1": "Al16 -2.95 3.89 14.66; Al45 0.54 3.81 14.89; F181 3.50 0.84 16.38; F183 1.05 3.39 16.57; Al193 2.31 2.08 17.01; F194 1.08 0.83 16.41; F195 3.60 3.26 16.41; Cl196 2.38 2.03 19.07; B197 -1.40 3.74 18.91; Cl198 -0.60 4.18 20.37; Cl199 -1.39 2.10 18.34; Cl200 -2.25 4.96 17.97", "saddle 2": "Al16 -2.98 3.91 14.67; Al45 0.44 3.90 14.80; F181 3.79 0.62 16.45; F183 0.25 3.98 16.53; Al193 2.74 1.81 17.17; F194 1.34 1.03 16.46; F195 3.74 3.14 16.54; Cl196 2.66 1.97 19.21; B197 -1.09 3.60 18.01; Cl198 -0.52 4.81 19.11; Cl199 -0.84 1.90 18.28; Cl200 -2.65 4.01 17.14", "saddle 3": "Al16 -2.97 3.87 14.59; Al45 0.48 3.92 14.61; F181 3.70 0.66 16.34; F183 -0.35 5.00 16.49; Al193 2.67 1.73 17.35; F194 1.27 0.70 16.46; F195 3.83 3.07 16.51; Cl196 3.36 0.97 19.18; B197 -1.18 4.67 17.50; Cl198 -1.19 5.55 18.95; Cl199 1.25 3.24 17.94; Cl200 -2.36 3.42 17.12", "the path's end": "Al16 -2.96 3.88 14.70; Al45 0.53 3.85 14.84; F181 3.61 0.75 16.38; F183 -1.39 5.74 17.46; Al193 2.48 1.95 17.12; F194 1.19 0.81 16.43; F195 3.71 3.18 16.47; Cl196 2.70 1.67 19.16; B197 -2.41 5.13 18.00; Cl198 -3.23 5.73 19.37; Cl199 0.87 3.68 17.10; Cl200 -2.88 3.55 17.30"}, "notes_on_the_results": {"doubts": ["The path's start lies 0.54 eV above the adsorbed complex. No path up to it was converged, so a higher saddle may lie there.", "Intermediate 2 lies 0.45 eV above intermediate 1. No path up to it was converged, so a higher saddle may lie there.", "At saddle 3 none of the step's own bonds is clearly forming or breaking: each is either well beyond a bond's length or little changed by the unstable mode, in which F183 moves most. So it's either a very loose saddle or that of another motion on the way, such as a group's turning. Values that rest on it are this path's, and a better path may lie lower.", "In the adsorbed complex, from which the barrier counts, the gas is bonded to Al17 and F179 and not to the reacting site. In r²SCAN+rVV10 0.54 eV of that value is its move from there to the path's start."]}, "run_times": ["search for low forms with the learned potential PET-MAD and D3(BJ), 5 runs (192 to 196 atoms): 1,807 to 7,269 s each on 16 vCPUs (AMD EPYC, Intel Xeon).", "r²SCAN+rVV10 relaxation, with the learned potential PET-MAD choosing the steps, 19 runs (196 to 200 atoms): 86 to 256 s each on 16 vCPUs (AMD EPYC, Intel Xeon).", "r²SCAN+rVV10 single point, with a search for lower electronic states, 27 runs (196 to 200 atoms): 96 to 270 s each on 16 vCPUs (AMD EPYC, AMD EPYC 9755, Intel Xeon, Intel Xeon 6975P-C).", "search for a molecule's low forms with the learned potential OrbMol-v2, 2 runs (4 atoms): 10 to 11 s each on 8 vCPUs (AMD EPYC).", "search for the step's paths with the learned potential PET-MAD and D3(BJ), 2 runs (200 atoms): 11,214 to 18,029 s each on 16 vCPUs (AMD EPYC, Intel Xeon).", "r²SCAN+rVV10 relaxation of a molecule in the DFT code, with the learned potential PET-MAD choosing the steps, 4 runs (4 atoms): 17 to 31 s each on 8 vCPUs (AMD EPYC).", "r²SCAN+rVV10 single point of a molecule in the DFT code, with a search for lower electronic states, 6 runs (4 atoms): 17 to 169 s each on 8 vCPUs (AMD EPYC, Intel Xeon).", "r²SCAN+rVV10 search for saddles and their ends in the DFT code, with the learned potential PET-MAD choosing the steps, 2 runs (200 atoms): 9,200 to 16,381 s each on 16 vCPUs (AMD EPYC, Intel Xeon).", "search for the lowest product with the learned potential PET-MAD and D3(BJ) (200 atoms): 469 s on 16 vCPUs (Intel Xeon).", "rev-vdW-DF2 single point of a molecule in the DFT code, with a search for lower electronic states, 5 runs (4 atoms): 12 to 36 s each on 8 vCPUs (AMD EPYC).", "RPBE single point of a molecule in the DFT code, with a search for lower electronic states, 5 runs (4 atoms): 7 to 18 s each on 8 vCPUs (AMD EPYC).", "HSE06-D3(BJ) single point of a molecule in the DFT code, with a search for lower electronic states, 5 runs (4 atoms): 13 to 36 s each on 8 vCPUs (AMD EPYC).", "ωB97M-V single point of a molecule in the DFT code, with a search for lower electronic states, 5 runs (4 atoms): 33 to 111 s each on 8 vCPUs (AMD EPYC, Intel Xeon).", "rev-vdW-DF2 single point, with a search for lower electronic states, 7 runs (196 to 200 atoms): 74 to 255 s each on 16 vCPUs (AMD EPYC, Intel Xeon).", "RPBE single point, with a search for lower electronic states, 7 runs (196 to 200 atoms): 58 to 205 s each on 16 vCPUs (AMD EPYC, Intel Xeon).", "HSE06-D3(BJ) single point, with a search for lower electronic states, 3 runs (196 to 200 atoms): 19 to 20 s each on one H100.", "ωB97M-V single point, with a search for lower electronic states, 3 runs (196 to 200 atoms): 45 to 50 s each on one H100.", "r²SCAN+rVV10 force constants by finite differences in the DFT code, 10 runs (196 to 200 atoms): 907 to 3,513 s each on 16 vCPUs (AMD EPYC, AMD EPYC 9755, Intel Xeon).", "r²SCAN+rVV10 force constants by finite differences in the DFT code, 3 runs (4 atoms): 57 to 179 s each on 8 vCPUs (AMD EPYC, Intel Xeon).", "HSE06-D3(BJ) single point, with a search for lower electronic states, 3 runs (196 atoms): 17 to 23 s each on one H200.", "ωB97M-V single point, with a search for lower electronic states, 3 runs (196 atoms): 43 to 52 s each on one H200.", "rev-vdW-DF2 single points on 6 structures in the DFT code, with a search for lower electronic states (200 atoms): 614 s on 16 vCPUs (Intel Xeon).", "RPBE single points on 6 structures in the DFT code, with a search for lower electronic states (200 atoms): 394 s on 16 vCPUs (Intel Xeon).", "HSE06-D3(BJ) single points on 6 structures in the DFT code, with a search for lower electronic states (200 atoms): 126 s on one H100.", "ωB97M-V single points on 6 structures in the DFT code, with a search for lower electronic states (200 atoms): 272 s on one H100.", "search for bound states with the learned potential PET-MAD and D3(BJ) (200 atoms): 482 s on 16 vCPUs (AMD EPYC).", "search for low forms with the learned potential PET-MAD and D3(BJ) (196 atoms): 4,768 s on 32 vCPUs (AMD EPYC).", "HSE06-D3(BJ) single point, with a search for lower electronic states (196 atoms): 584 s on 16 vCPUs (Intel Xeon).", "ωB97M-V single point, with a search for lower electronic states (196 atoms): 2,451 s on 16 vCPUs (Intel Xeon).", "r²SCAN+rVV10 relaxation of a molecule in the DFT code, with the learned potential OrbMol-v2 choosing the steps, 2 runs (4 atoms): 14 to 22 s each on 16 vCPUs (AMD EPYC)."]}